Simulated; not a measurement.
{"formula": "InNbO3", "space_group": "R-3", "property": "Bader charges", "method": {"name": "r²SCAN, with Bader's analysis of the density", "program": "our DFT code", "known_error": "In our tests on over 100 crystals, our DFT code's and VASP's mean charges of an element differed by 0.01 e in the median, and by about 0.3 e at most, in perchlorates, where our DFT code's match a calculation with all the electrons."}, "notes": ["A Bader charge is not an oxidation state: in a salt it's usually smaller, and in an alloy it also counts how the atoms share the space.", "Our own script averages the atoms' charges, and gives any maximum of the density on a bond between two like atoms of a non-metal or metalloid to those atoms.", "The remaining notes are on the crystal's structure and ground state.", "The gap of an oxide of Zn, Cd, In or tetravalent Sn in r²SCAN is often half the real one."], "caution": "The crystal's structure or ground state is in some doubt; see the notes after the results.", "values": {"mean_charges_e": {"In": 0.84, "Nb": 2.81, "O": -1.22}, "mean_basin_volumes_Å3": {"In": 31.9, "Nb": 9.2, "O": 15.2}}, "structure": {"cell": {"a": 5.294, "c": 21.86}, "sites": [["In", "6c", 0, 0, 0.1156], ["Nb", "6c", 0, 0, 0.3419], ["O", "18f", 0.003, 0.375, 0.95]], "relaxed_in": "r²SCAN", "starting_structure": "a calculated one from the Open Quantum Materials Database"}, "ground_state": {"method": "r²SCAN", "program": "our DFT code", "energy_above_hull_meV_per_atom": 61, "magnetic_order": "none"}, "notes_on_the_results": {"notes": ["The remaining notes are on the crystal's structure and ground state.", "The crystal's relaxation moved far from the starting structure."]}, "run_times": {"this_property": ["Our DFT code, r²SCAN single point with Bader charges (10 atoms, 196 k-points): 9 s on 4 vCPUs (AMD EPYC)."]}}